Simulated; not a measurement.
{"formula": "InGaBi", "space_group": "P2_1/m", "property": "electric field gradients and quadrupole couplings", "method": {"name": "r²SCAN+rVV10", "program": "dft", "known_error": "In our tests on 74 crystals, 83 quadrupole couplings of various elements lay typically 10% from the measured ones, and within 25% four times in five, though small ones can be far off."}, "notes": ["The gradients are for atoms at rest. Vzz is the tensor's principal value of largest size. A coupling is the size of eQVzz/h, for the isotope's tabulated quadrupole moment Q (Stone, IAEA, INDC(NDS)-0833, 2021, and for Bi arXiv:2503.19488). The gradients are calculated with harder PAW data than usual, which can change the gradients at elements other than Bi by about a tenth.", "Spin–orbit coupling is left out, which can move the gradients at and beside In and Bi. In our tests it moved some heavy elements' by next to nothing, and Bi's in Bi₂Se₃ by over half."], "caution": "Some of these results are doubtful; see the notes after them.", "values": {"sites": {"In": {"Vzz_1e21_V_per_m2": -4.75, "asymmetry": 0.33, "isotope": "115In", "quadrupole_coupling_size_MHz": 88.7, "highest_NQR_line_MHz": 14.7}, "Ga": {"Vzz_1e21_V_per_m2": -3.95, "asymmetry": 0.88, "isotope": "69Ga", "quadrupole_coupling_size_MHz": 16.3, "highest_NQR_line_MHz": 9.16}, "Bi": {"Vzz_1e21_V_per_m2": -31.0, "asymmetry": 0.79, "Vzz_axis": "towards a neighbouring In", "isotope": "209Bi", "quadrupole_coupling_size_MHz": 316, "highest_NQR_line_MHz": 50.0}}}, "structure": {"cell": {"a": 6.023, "b": 3.277, "c": 8.013, "beta": 103.59}, "sites": [["In", "2e", 0.149, 0.25, 0.3937], ["Ga", "2e", 0.8547, 0.25, 0.0609], ["Bi", "2e", 0.4743, 0.25, 0.7639]], "relaxed_in": "r²SCAN+rVV10", "starting_structure": "a calculated one from the Alexandria database"}, "ground_state": {"method": "r²SCAN+rVV10", "program": "dft", "energy_above_hull_meV_per_atom": 97, "magnetic_order": "none"}, "notes_on_the_results": {"notes": ["By Löwdin's projections, Bi's p orbital along the axis of Vzz holds 1.08 electrons, and the two across it 0.97 each on average. These counts move charge from anions to cations, so they compare only between sites with like neighbours, and to about 0.03 electron. In our tests an imbalance of under 0.2 electron followed the gradient poorly.", "At In and Ga, a coarser mesh of k-points may change the gradient by up to a quarter, or by 0.04 × 10²¹ V/m² where it is small.", "Where the asymmetry is near 1, Vzz's sign and axis say little.", "The remaining notes are on the crystal's structure and ground state.", "The crystal's relaxation began in space group P-1 with 6 atoms in the primitive cell, and ended within 0.03 Å of the higher symmetry of space group P2_1/m."]}, "run_times": {"this_property": ["r²SCAN+rVV10 single point with electric field gradients, 2 runs (6 atoms, 800 eV cutoff): 34 s (1,232 k-points) and 1.9 min (2,618 k-points) on 16 vCPUs.", "r²SCAN+rVV10 single point (6 atoms, 600 k-points): 15 s on 16 vCPUs (Intel Xeon).", "Together these used 43 vCPU-minutes."]}}